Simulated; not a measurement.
{"formula": "Pr7Ni3", "space_group": "P6_3mc", "property": "electric field gradients and quadrupole couplings", "method": {"name": "r²SCAN", "program": "our DFT code", "known_error": "In our tests on 74 crystals, 83 quadrupole couplings of various elements lay typically 10% from the measured ones, and within 25% four times in five, though small ones can be far off."}, "notes": ["The gradients are for atoms at rest. Vzz is the tensor's principal value of largest size. A coupling is the size of eQVzz/h, for the isotope's tabulated quadrupole moment Q (Stone, IAEA, INDC(NDS)-0833, 2021). A site's number counts its element's sites in the structure's order.", "The gradient at Ni is less sure than the known error says. In our repeats of gradients over 0.3 × 10²¹ V/m² that passed our other checks, our DFT code's and VASP's sizes differed by over a quarter at 17 of 48 sites of Ni and 12 of 44 of Ir, against 4% of all others.", "In our tests on five metals of lanthanides with 4f in the core, each relaxed in both codes, our DFT code's and VASP's gradients at atoms other than the lanthanide and Pt differed by up to a quarter, and small ones and their asymmetries by more.", "Any hyperfine field from the 4f moments of Pr is left out.", "The remaining notes are on the crystal's structure and ground state.", "Pr is calculated as trivalent, with its 4f electrons held in the core, so their moment and levels are left out. Its PAW file is pslibrary's, regenerated with an added f projector that was set by agreement with VASP."], "caution": "Some of these results are doubtful; see the notes after them.", "structure": {"cell": {"a": 9.96, "c": 6.453}, "sites": [["Pr", "2b", "1/3", "2/3", 0], ["Pr", "6c", 0.126, 0.874, 0.219], ["Pr", "6c", 0.4621, 0.5379, 0.5332], ["Ni", "6c", 0.1886, 0.8114, 0.7716]], "relaxed_in": "r²SCAN", "starting_structure": "a calculated one from the Materials Project"}, "values": {"sites": {"Pr1": {"Vzz_1e21_V_per_m2": null}, "Pr2": {"Vzz_1e21_V_per_m2": null}, "Pr3": {"Vzz_1e21_V_per_m2": null}, "Ni": {"Vzz_1e21_V_per_m2": 5.38, "asymmetry": 0.74, "Vzz_axis": "at 50° to its shortest bond (to Pr)", "isotope": "61Ni", "quadrupole_coupling_size_MHz": 21.1, "highest_NQR_line_MHz": 11.5}}}, "ground_state": {"method": "r²SCAN", "program": "our DFT code", "energy_above_hull_meV_per_atom": 6, "magnetic_order_without_4f_moments": "none"}, "notes_on_the_results": {"notes": ["In 10²¹ V/m², Vzz comes out as −9.15 (asymmetry 0.00) at Pr1, +7.42 (asymmetry 0.15) at Pr2 and −6.92 (asymmetry 0.93) at Pr3. That isn't given as a value, since the 4f electrons are frozen as a round shell, which leaves out their own gradient.", "By Löwdin's projections, Ni's d orbitals hold 8.88 electrons, and dxy + dx²−y² − (dxz + dyz)/2 − dz² is +0.03, with z along the axis of Vzz. These counts move charge from anions to cations, so they compare only between sites with like neighbours, and to about 0.03 electron. A positive imbalance makes Vzz more positive, but uneven p orbitals, which aren't counted, often outweigh it.", "Where the asymmetry is near 1, Vzz's sign and axis say little."]}, "run_times": {"this_property": ["Our DFT code, r²SCAN single point with electric field gradients, 2 runs (20 atoms): 31 s (200 k-points) and 46 s (490 k-points) on 16 vCPUs (AMD EPYC).", "Our DFT code, r²SCAN single point (20 atoms, 200 k-points): 40 s on 16 vCPUs (AMD EPYC).", "Together these used 31 vCPU-minutes."]}}